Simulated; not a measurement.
{"title": "Diffusion of Rh through IrAl, by Al vacancies", "series": ["Guests in IrAl, on the Al site", "Rh in intermetallic compounds, on a host atom's site"], "method": "Plane-wave PAW DFT in our DFT code, in a neutral periodic cell of the ideal crystal, of fixed size, at 0 K, with no zero-point energy or spin–orbit coupling. The learned potential PET-OMat-S 1.0 proposed starting structures, and gives none of the values. r²SCAN relaxed them with quicker settings: a 2×2×2 k-mesh, a smearing of 0.2 eV, coarser grids, larger cores for a host's late metals, and plane waves that fade out around 390 eV. r²SCAN's energies are single points at those structures, on a 5×5×5 mesh (interpolated from a coarser one) with that cutoff at 570 eV and a search for lower electronic and magnetic states, and are extrapolated from a smearing of 0.1 eV to none. PBEsol, RPBE and optB86b-vdW gave single points on the coarse mesh, with spin only where r²SCAN has moments and with those structures stretched to each one's own lattice, and take r²SCAN's correction for the mesh.", "search": "The potential found 14 forms and tried 79 paths between them. r²SCAN then made 14 relaxations, screened the saddles that could matter by single points, and made 5 climbing-image elastic bands, from bent starts. No saddle's vibrations were calculated. The search allows one vacancy, within 5.4 Å of the guest, and at most one host atom on a wrong site, so it leaves out clusters of vacancies. This is diffusion through the perfect lattice, while in a real film grain boundaries are often much faster.", "definitions": "The migration barrier is the highest saddle of the lowest path found on which the guest can travel without end, over the defect's lowest form. The pair has to travel as a whole, so the vacancy must also get round the guest, or leave it and come back. A binding energy is positive where the two attract. The activation energies are the highest saddle over the lone guest on its site, with and without the cost of making the vacancy, and hold at low temperature while few guests are paired. But where a vacancy costs less than the binding energy, most guests on these sites are paired in equilibrium, so the one with equilibrium vacancies counts from the pair, and equals the migration barrier. Clusters aren't allowed for. A guest that prefers another sort of site has to pay that difference too. A removed host atom joins its own pure element (face-centred cubic Ir; face-centred cubic Al), so energies for different sites aren't for one equilibrium. A relaxation volume is by how much the defect would swell a free crystal, and directions are on the conventional cell's three axes.", "known_errors": "Against measurements, the main method's activation energies with equilibrium vacancies, taken at a pure element's chemical potential or midway between the two and not at these records' narrower limits, were 51% off on average (2.25 eV, and at worst 101% too high, for Mo in MoSi₂) for 10 cases in TiC, ZrC, NbC, NiAl, MoSi₂, TiSi₂, CoSi₂ and TiN, and 9 were too high. That misses our mark for the values. The other functionals erred alike. The cell's size and the search's limits explain a part. The rest, which wasn't tested, is probably that real samples are off stoichiometry, and diffuse by clusters of defects or along boundaries. So diffusion in a real film may be many decades faster. The barrier wasn't checked apart from the other terms. In tests, a final mesh 1.6 times as dense moved 9 barriers by 0.01 eV on average (0.4% of their size, and 0.03 eV at most), and 21 vacancies' formation energies by 0.03 eV on average (1.4% of their size, and 0.13 eV at most). Cells of twice the size moved 14 barriers by 0.09 eV on average (3.0% of their size, and 0.39 eV at most), and 12 vacancies' formation energies by 0.07 eV on average (2.3% of their size, and 0.29 eV at most). VASP in our DFT code's place moved 7 barriers by 0.01 eV on average (0.3% of their size, and 0.02 eV at most), and 4 vacancies' formation energies by 0.01 eV on average (0.3% of their size, and 0.02 eV at most). The search can miss a lower path or form. Of 53 routes that a test searched again, twice as hard and with other potentials, 4 ended with a saddle or a resting form over 0.1 eV lower, and 2 with one that much higher, by up to 23% of the barrier. Binding energies are less sure in proportion. The denser mesh moved 7 of them by 0.03 eV on average (9% of their size, and 0.06 eV at most), and the larger cells moved 10 by 0.04 eV (10%, and 0.14 eV at most).", "doubts": ["Some of these results are doubtful; see the notes after them."], "host": {"name": "IrAl", "structure": "CsCl type", "space_group": "Pm-3m (221)", "r²SCAN lattice constants, Å": [2.994, 2.994, 2.994], "r²SCAN bulk modulus, GPa": 250, "supercell": "108 sites, at least 12.7 Å from their images", "formation energy, eV per atom": {"r²SCAN": -1.04, "PBEsol": -0.93, "RPBE": -0.92, "optB86b-vdW": -0.93}, "r²SCAN mean Bader charges, e": {"Ir": -2.33, "Al": 2.33}}, "values": {"migration barrier, eV": {"r²SCAN": 2.29, "PBEsol": 2.18, "RPBE": 2.01, "optB86b-vdW": 2.05}, "vacancy's formation energy, eV": {"against pure Al": {"r²SCAN": 1.37, "PBEsol": 1.52, "RPBE": 1.24, "optB86b-vdW": 1.32}}, "binding energy of the lowest pair, eV": {"r²SCAN": -0.18, "PBEsol": -0.18, "RPBE": -0.19, "optB86b-vdW": -0.2}, "activation energy at a fixed concentration of vacancies, eV": {"r²SCAN": 2.46, "PBEsol": 2.36, "RPBE": 2.2, "optB86b-vdW": 2.26}, "r²SCAN binding energy of a pair 5.19 Å apart, eV": -0.2, "the path's highest hop that moves the guest": {"in which": "the guest moves 2.06 Å", "its top over the lowest pair, eV": {"r²SCAN": 1.71, "PBEsol": 1.55, "RPBE": 1.47, "optB86b-vdW": 1.51}}, "directions": "That barrier is for travel in all three dimensions.", "agreement": "r²SCAN, PBEsol, RPBE and optB86b-vdW put the migration barrier from 2.01 to 2.29 eV, a spread of 12% of r²SCAN's value."}, "rates": {"about": "Each is log₁₀ of a rate in s⁻¹, as ν exp(−E/kT) with that functional's energy. ν is 6.1 THz, the frequency in a sine-shaped well of the limiting hop's r²SCAN height, length and mass. That leaves out the entropy and the number of equivalent hops, which can add two or more decades, and an error of 0.1 eV is 0.75 decades at 400 °C.", "one pair's passages over the highest saddle": {"100 °C": {"r²SCAN": -18.1, "PBEsol": -16.7, "RPBE": -14.4, "optB86b-vdW": -15.0}, "400 °C": {"r²SCAN": -4.3, "PBEsol": -3.6, "RPBE": -2.3, "optB86b-vdW": -2.6}, "800 °C": {"r²SCAN": 2.0, "PBEsol": 2.5, "RPBE": 3.3, "optB86b-vdW": 3.1}}}, "the lowest form, in r²SCAN": {"form": "The guest is on a site of Al, 0.01 Å from its centre. Empty site: Al (4.2 Å from the guest).", "guest's nearest atoms' distances, Å": {"Ir": [2.64, 2.64, 2.66, 2.66, 2.66, 2.66, 2.66, 2.66], "Al": [2.92, 2.92, 2.94, 2.95, 2.96, 2.96]}, "guest's Bader charge, e": -0.17, "guest's Bader volume, Å³": 13.7, "guest's moment, μB": 0.58, "relaxation volume, Å³": -4.4, "atoms around the guest (x y z from it, Å)": "Ir 1.52 -1.53 1.52; Ir 1.52 1.53 1.52; Ir -1.54 -1.52 1.53; Ir -1.54 1.52 1.53; Ir 1.53 1.52 -1.55; Ir 1.53 -1.52 -1.55; Ir -1.54 -1.53 -1.55; Ir -1.54 1.53 -1.55; Al 0.01 2.92 0.01; Al 0.01 -2.92 0.01; Al 2.94 0.00 0.05; Al 0.06 0.00 2.95; Al -2.96 0.00 -0.01; Al -0.01 0.00 -2.96"}, "the highest saddle, in r²SCAN": {"on a hop in which": "an atom of Al moves 2.86 Å", "that atom's nearest atoms' distances, Å": {"Rh": [2.29], "Ir": [2.32, 2.39, 2.42, 2.9], "Al": [2.87]}, "guest's nearest atoms' distances, Å": {"Al": [2.29, 2.41, 2.41, 2.46, 2.47, 2.65], "Ir": [2.6, 2.73, 2.95]}, "guest's Bader charge, e": -1.96, "guest's Bader volume, Å³": 20.2, "guest's moment, μB": 0.0, "relaxation volume, Å³": 2.9, "atoms around the guest (x y z from it, Å)": "Al -0.09 1.87 -1.31; Al 1.54 -1.16 1.44; Al -1.55 -1.17 1.43; Al -1.52 -1.09 -1.60; Al 1.50 -1.11 -1.61; Ir 1.32 1.89 1.22; Al -1.34 1.90 1.27; Ir -0.02 -2.73 -0.11; Ir -0.01 0.33 2.93; Ir -2.98 0.40 -0.08; Ir 2.98 0.34 -0.11; Ir 0.00 0.34 -3.15"}, "path": {"about": "Energies here are r²SCAN's with the quicker settings, over form A, which is the lowest with the final ones. These hops can be repeated without end, and each round advances the guest by 3.46 Å along [1 -1 -1] on average.", "forms": {"A": {"energy, eV": 0.0, "form": "The guest is on a site of Al, 0.01 Å from its centre. Empty site: Al (4.2 Å from the guest)."}, "B": {"energy, eV": 0.17, "form": "The guest is on a site of Al, 0.03 Å from its centre. Empty site: Al (3.0 Å from the guest)."}, "C": {"energy, eV": 1.25, "form": "The guest is on a site of Al, 0.49 Å from its centre. Empty or shared site: Ir (2.1 Å from the guest). An atom of Ir (3.3 Å from the guest) stands on a site of Al."}, "D": {"energy, eV": 0.6, "form": "The guest is on a site of Ir, 0.1 Å from its centre. Empty or shared site: Al (2.6 Å from the guest). An atom of Ir (2.6 Å from the guest) stands on a site of Al."}, "E": {"energy, eV": 0.69, "form": "The guest is on a site of Ir, 0.08 Å from its centre. Empty or shared site: Al (2.6 Å from the guest). An atom of Ir (2.6 Å from the guest) stands on a site of Al."}}, "hops": [{"from": "A", "to": "B", "in which": "an atom of Al moves 2.87 Å", "top, eV": 1.97}, {"from": "B", "to": "A", "in which": "an atom of Al moves 2.87 Å", "top, eV": 1.97}, {"from": "A", "to": "C", "in which": "an atom of Ir moves 2.01 Å", "top, eV": 1.68}, {"from": "C", "to": "D", "in which": "the guest moves 2.06 Å", "top, eV": 1.65}, {"from": "D", "to": "E", "in which": "an atom of Al moves 2.86 Å", "top, eV": 2.3}, {"from": "E", "to": "D", "in which": "an atom of Al moves 2.86 Å", "top, eV": 2.3}, {"from": "D", "to": "C", "in which": "the guest moves 2.06 Å", "top, eV": 1.65}, {"from": "C", "to": "A", "in which": "an atom of Ir moves 2.01 Å", "top, eV": 1.68}]}, "notes_on_the_results": {"doubts": ["In r²SCAN this ideal crystal would gain by forming vacancies at any chemical potentials, so a real one probably differs from it, and nothing is given for an equilibrium.", "A host atom's hop limits the path, and atoms can take wrong sites well under its top. Cycles with two host atoms on wrong sites weren't tried, so the barrier is an upper bound."]}, "run_times": ["r²SCAN relaxation of the perfect supercell, in our DFT code (108 atoms): 48 s on 16 vCPUs (AMD EPYC).", "r²SCAN single points at the full cutoff, on the fine mesh with a search for lower electronic states, and on the coarse mesh, in our DFT code, 7 runs (107 to 108 atoms): 36 to 59 s each on one H100.", "single points in PBEsol, RPBE, optB86b-vdW, in our DFT code, 4 runs (107 to 108 atoms): 11 to 67 s each on one H100.", "relaxations of a reference crystal or molecule in each functional, in our DFT code, 8 runs (1 to 2 atoms): 6 to 71 s each on 8 vCPUs (AMD EPYC, Intel Xeon).", "a search for forms and paths with the learned potential PET-OMat-S 1.0, which only proposes structures (107 atoms): 512 s on 8 vCPUs (AMD EPYC).", "a stretch of the search for the lowest path, which is many r²SCAN relaxations and elastic bands, in our DFT code (107 atoms): 119 s on one H100.", "a search for single sites' forms with the learned potential PET-OMat-S 1.0, which only proposes structures, 2 runs (107 to 108 atoms): 47 to 178 s each on 4 vCPUs (AMD EPYC, Intel Xeon).", "r²SCAN relaxations of one site, in our DFT code, 2 runs (107 to 108 atoms): 69 to 135 s each on 8 vCPUs (AMD EPYC, AMD EPYC 9755)."]}